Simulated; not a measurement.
{"formula": "Sc2Mg2Ag2AuTl", "space_group": "P-4m2", "property": "optical response and colour of a metal", "method": {"name": "r²SCAN", "program": "dft", "known_error": "In our tests on 21 metals, its reflectance near 633 nm missed the measured one by 4 percentage points in the median, but by 19 to 28 in copper, TiN and AuAl₂, and in an earlier test by 38 in VN."}, "notes": ["The spectrum is that of independent particles, without local fields or spin–orbit coupling. The free electrons' damping isn't calculated, but taken as 0.1 eV. The transitions between bands are smeared by 0.1 eV, and their lifetimes, which would smooth peaks and dips, are left out.", "A reflectance is a flat surface's at normal incidence, and the colour is that of its mirror reflection in daylight. They and ε are means over polarisations. The film is free-standing and has that mean ε, and the sunlight is AM1.5G. The sphere is far smaller than the wavelength, and a value for a range is a mean over photon energy. The dip is the lowest clear local minimum from 390 to 750 nm, and its place is only rough.", "r²SCAN puts the filled d bands of Ag too high, so any transitions from them begin too low, in a true metal by some tenths of an eV.", "The lowest plasmon is taken as the first energy at which ε₁ rises through zero with an ε₂ under 2, or under 5 if that zero is sharp. The strongest peak of energy loss can lie far higher. Over 8 eV ε₁ often grazes zero, so the plasmon can be many eV wide, and another zero could have counted. Its energy hasn't been tested against measurement."], "values": {"unscreened_plasma_energy_of_free_electrons_eV": 4.61, "least_unscreened_plasma_energy_over_polarisations_eV": 4.38, "polarisation_of_plasmon_and_onset": "none, as they are those of the mean ε", "lowest_plasmon_eV": 11.25, "interband_onset_eV": null, "reflectance_percent": {"450 nm": 44, "550 nm": 40, "633 nm": 51, "650 nm": 53}, "permittivity_at_633_nm": {"ε1": -3.6, "ε2": 10}, "dip_in_reflectance": {"wavelength_nm": 540, "reflectance_percent": 40}, "interband_ε2": {"0.5 eV": 57, "0.75 eV": 53, "1 eV": 38, "1.25 eV": 24, "1.5 eV": 16, "2 eV": 9.7, "3 eV": 15, "5 eV": 7.4}, "plasmonic_quality_−ε1/ε2_at_633_nm": 0.35, "colour_CIELAB": {"L*": 71, "a*": 8, "b*": -1, "C*": 8}, "sunlight_absorbed_by_an_opaque_piece_percent": 40, "daylight_through_a_10_nm_film_percent": 40, "width_of_hyperbolic_range_eV": 0.0, "absorption_of_a_small_sphere_in_water_um2_per_um3": {"400 to 700 nm": 20, "700 to 1350 nm": 6.1}, "mean_interband_ε2_from_800_to_2500_nm": 37}, "structure": {"cell": {"a": 4.779, "c": 6.844}, "sites": [["Sc", "2g", 0, 0.5, 0.2367], ["Mg", "2g", 0, 0.5, 0.7629], ["Ag", "1a", 0, 0, 0], ["Ag", "1c", 0.5, 0.5, 0.5], ["Au", "1b", 0.5, 0.5, 0], ["Tl", "1d", 0, 0, 0.5]], "relaxed_in": "r²SCAN", "starting_structure": "a calculated one from the Open Quantum Materials Database"}, "ground_state": {"method": "r²SCAN", "program": "dft", "energy_above_hull_meV_per_atom": 2, "magnetic_order": "none"}, "notes_on_the_results": {"notes": ["The free electrons' plasma energy is 4.61 eV (4.7 across c and 4.4 along c). The mean ε₁ first rises through zero at 2.18 eV, but with an ε₂ of 9.6 that is too damped to count as a plasmon. The lowest zero that is sharp, or has little loss, is the plasmon at 11.25 eV.", "Up to 8 eV, the mean ε₂ of the transitions between bands has a local peak of 15 at 3.0 eV. It is already over 1 at 0.3 eV, the lowest energy that is looked at, so no onset is given. A clear window, in which it stays under 1 just above the plasmon, is looked for only where the plasmon lies under 5 eV.", "Between 0.5 and 5 eV, a small sphere of it in water absorbs with its most prominent peak at 2.08 eV, where its cross-section for each volume is 23 μm² per μm³ and ε is −1.6 + 9.0i. By 5 eV that cross-section has risen further, to 68. The sphere's plasmon needs ε₁ near −3.5 and a small ε₂.", "From 2.15 eV to 2.21 eV, ε₁ is negative for one polarisation and positive for another. But to count as hyperbolic it has to be larger in size than ε₂ in both, and no such range is 0.05 eV wide. Within that stretch it comes nearest at 2.17 eV, where ε is −0.54 + 9.7i across c and 0.52 + 9.1i along c."]}, "run_times": {"this_property": ["r²SCAN single point with independent-particle optics (8 atoms, 392 k-points, 196-point k-mesh for the optics, 114 bands, k·p interpolation between the k-points): 84 s on 4 vCPUs (Intel Xeon)."]}}